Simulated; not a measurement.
{"formula": "AgZrO(AsO4)", "space_group": "C2/c", "property": "refractive index and optical absorption", "method": {"name": "r²SCAN by independent particles, moved to HSE06's gap, without excitons, local fields, phonons or spin–orbit coupling", "program": "dft", "known_error": "In our tests on 54 crystals with direct gaps over 1.2 eV, it missed the refractive index measured below the gap by 3% on average, while Abbe numbers were about a quarter too high, and absorption near the edge was often only half the measured."}, "notes": ["The onsets share the error of HSE06's gap. In our tests on nine compounds of Cu with an early transition metal, HSE06 was usually too wide, by 0.3 eV on average, and in two such oxides of Ag it was within 0.25.", "The remaining notes are on the crystal's structure and ground state.", "r²SCAN puts Cu's and Ag's filled d levels too high, so such a compound's gap is typically 0.8 to 1.5 eV too narrow, and can close."], "caution": "Some of these results are doubtful; see the notes after them.", "structure": {"cell": {"a": 7.191, "b": 9.022, "c": 7.657, "beta": 115.51}, "sites": [["Ag", "4e", 0, 0.3226, 0.25], ["Zr", "4a", 0, 0, 0], ["As", "4e", 0, 0.6751, 0.25], ["O", "4e", 0, 0.0717, 0.25], ["O", "8f", 0.0878, 0.2182, 0.6205], ["O", "8f", 0.1844, 0.4393, 0.9018]], "relaxed_in": "r²SCAN", "starting_structure": "a calculated one from the Alexandria database"}, "values": {"refractive_index_at_long_wavelengths": 1.9, "electronic_permittivity": 3.6, "refractive_index_at_589_nm": 1.93, "refractive_index_at_589_nm_by_polarisation": {"perpendicular to the bc plane": 1.87, "along b": 1.91, "along c": 2.01}, "birefringence_at_long_wavelengths": 0.121, "birefringence_at_589_nm": 0.134, "abbe_number": 35, "onset_of_direct_absorption_at_1_per_μm_eV": 4.52, "onset_above_band_gap_eV": 0.67, "onset_of_direct_absorption_at_10_per_μm_eV": 5.32, "direct_absorption_at_589_nm_per_μm": 0, "efficiency_of_an_ideal_solar_cell_0.5_μm_thick_by_direct_absorption_percent": 0.0}, "ground_state": {"method": "r²SCAN", "program": "dft", "energy_above_hull_meV_per_atom": 27, "magnetic_order": "none"}, "notes_on_the_results": {"notes": ["Every transition is moved up by 1.23 eV, which makes the least direct gap 3.85 eV, as in HSE06. That is also its band gap.", "The transition across r²SCAN's least direct gap, at Γ, is weak: its Kane energy 2|p|²/m is 0.02 eV, as a mean over polarisations. The first transition at that point whose mean Kane energy is 1 eV or more lies 1.69 eV higher.", "Direct absorption that is under 1 per μm, but can still matter in a thick piece, begins at the least direct gap of 3.85 eV.", "Some polarisation reaches 1 per μm at 4.42 eV, and at 4.94 eV all of them do, a spread of 0.53 eV. The first polarisation lies at 22° from c and the last along b, 90° apart.", "Up to 11 eV, the mean ε₂, smoothed, has a peak of 4.6 at 8.0 eV.", "Spin–orbit coupling, which is left out, narrows the band gap by 0.05 eV, and may move the onsets by as much."]}, "run_times": {"this_property": ["HSE06 single point with band energies (16 atoms, 45 k-points, bands at 5 k-points): 28 s on 16 vCPUs (AMD EPYC).", "r²SCAN single point with independent-particle optics, 2 runs (16 atoms, 84 k-points): 24 s (1 k-point for the optics, 36 empty bands) and 10 min (59 empty bands) on 4 vCPUs (AMD EPYC).", "Together these used 50 vCPU-minutes."]}}